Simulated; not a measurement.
{"series": "HfBr4* + H* → HfBr3* + HBr*, on the clean faces of conductors", "what_changes": "the face", "about": "These values are gathered from the members' own records, and the series may have further members that aren't given here. A pair of members is compared in the methods that have both. The methods disagree on it if two put it in opposite orders, each by more than any stated margin, and it's otherwise too close to tell if one is within that margin. Signs are counted likewise. A percentage is null where the mean size is within the margin. Agreement between methods doesn't show that they're right.", "quantities": [{"quantity": "the barrier, as the rise from the reactants to the highest of them, the top and the products, in eV", "methods_and_checks": ["Plane-wave PAW DFT. rev-vdW-DF2 made the structures and vibrations, from starts that learned potentials proposed, and r²SCAN+rVV10, optB88-vdW and RPBE are single points on those structures. optB88-vdW is close kin to rev-vdW-DF2, so their agreement shows little, and RPBE has no dispersion, so it binds large fragments too weakly. A star marks what is adsorbed. Each fragment is alone in its cell on a clean face, where a film that grows is crowded and rough. Energies are electronic, with no zero-point energy unless they say so. Against 15 barriers of small molecules on Ru, Rh, Ir and NiAl, derived from measurements (three are those of functionals that match molecular beams, one of them RPBE), the mean absolute error was 0.41 eV (46% of the mean size) in rev-vdW-DF2, 0.50 (55%) in r²SCAN+rVV10, 0.35 (39%) in optB88-vdW and 0.16 (18%) in RPBE. On average rev-vdW-DF2 put the 7 from the gas 0.56 eV (77%) too low, the 5 splittings on the surface 0.29 eV (31%) too low and the 3 recombinations 0.28 eV (22%) too high. In rev-vdW-DF2, 29 differences between them of over 0.2 eV (0.87 on average) were 58% off, and 86% had the right sign. So rev-vdW-DF2 missed our pass mark (0.2 eV and 25%, with differences under 50% off and 85% right in sign). RPBE met it. Trends between faces are barely tested. No measured case had a halogen, a precursor or a large ligand, or was on Mo or a silicide. In all 26 whole reactions that were checked against tabulated enthalpies (of metal halides, carbonyls and RuO₄), all four methods put the way from the gaseous precursor to the film too far uphill, by a mean 1.6 to 1.9 eV a molecule (47% to 57% of the mean size). Their spread doesn't show this error, and how it's shared among the steps is unknown."], "members": [{"member": "HfN(100)", "note": "No minimum was found for HBr on this face, so the barrier leaves out the products. With HBr as a gas they lie 3.62 eV above the reactants in rev-vdW-DF2, and 0.39 eV above this top, so freeing it takes at least that much more.", "rev-vdW-DF2": 3.23, "r²SCAN+rVV10": 3.64, "optB88-vdW": 3.33, "RPBE": 3.28}, {"member": "HfSi(210)", "rev-vdW-DF2": 1.96, "r²SCAN+rVV10": 2.05, "optB88-vdW": 2.0, "RPBE": 1.9}], "agreement": {"margin": 0.05, "all methods but RPBE": {"on_each_member's_sign": {"agree": 2, "disagree": 0}, "on_each_pair's_order": {"agree": 1, "disagree": 0}}, "all methods": {"on_each_member's_sign": {"agree": 2, "disagree": 0}, "on_each_pair's_order": {"agree": 1, "disagree": 0}}, "r²SCAN+rVV10 against rev-vdW-DF2": {"on_each_member's_sign": {"agree": 2, "disagree": 0}, "on_each_pair's_order": {"agree": 1, "disagree": 0}, "mean_difference": 0.25, "mean_absolute_difference_as_percent_of_the_mean_size": 9.6, "mean_absolute_difference_in_changes_between_members_as_percent_of_their_mean_size": 25.2}, "optB88-vdW against rev-vdW-DF2": {"on_each_member's_sign": {"agree": 2, "disagree": 0}, "on_each_pair's_order": {"agree": 1, "disagree": 0}, "mean_difference": 0.07, "mean_absolute_difference_as_percent_of_the_mean_size": 2.7, "mean_absolute_difference_in_changes_between_members_as_percent_of_their_mean_size": 4.7}, "RPBE against rev-vdW-DF2": {"on_each_member's_sign": {"agree": 2, "disagree": 0}, "on_each_pair's_order": {"agree": 1, "disagree": 0}, "mean_difference": -0.005, "mean_absolute_difference_as_percent_of_the_mean_size": 2.1, "mean_absolute_difference_in_changes_between_members_as_percent_of_their_mean_size": 8.7}}}]}